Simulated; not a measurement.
{"formula": "NaCaPaS4", "space_group": "Imma", "property": "refractive index and optical absorption", "method": {"name": "r²SCAN+rVV10 by independent particles, moved to HSE06's gap, without excitons, local fields, phonons or spin–orbit coupling", "program": "dft", "known_error": "In our tests on 54 crystals with direct gaps over 1.2 eV, it missed the refractive index measured below the gap by 3% on average, while Abbe numbers were about a quarter too high, and absorption near the edge was often only half the measured."}, "notes": ["If p, d or f levels of Pa form a band edge, spin–orbit coupling mixes them, which can brighten a weak or forbidden transition, though not one that parity forbids, and can shrink the spread between polarisations. r²SCAN+rVV10 misplaces the f levels of Pa, so the transitions from or to them are unreliable.", "The onsets share the error of HSE06's gap. In our three tests on gaps that end in an empty f level, HSE06 without spin–orbit coupling lay 0 to 1.1 eV above the measured optical gap.", "Coordinates of k are in the reciprocal axes of the conventional cell.", "The remaining notes are on the crystal's structure and ground state.", "Few compounds of Pa have been made, so a missing competing phase is likelier than usual.", "The gap in r²SCAN+rVV10 is typically 20 to 30% too narrow, by our tests.", "With spin–orbit coupling a gap in r²SCAN+rVV10 is usually too narrow, so it needn't be nearer the real one than the gap without."], "caution": "Some of these results are doubtful; see the notes after them.", "structure": {"cell": {"a": 8.107, "b": 8.252, "c": 11.354}, "sites": [["Na", "4e", 0, 0.25, 0.6378], ["Ca", "4c", 0.25, 0.25, 0.25], ["Pa", "4a", 0, 0, 0], ["S", "8h", 0, 0.0181, 0.2262], ["S", "8i", 0.2152, 0.25, 0.0001]], "relaxed_in": "r²SCAN+rVV10", "starting_structure": "a calculated one from the Alexandria database"}, "values": {"refractive_index_at_long_wavelengths": 2.18, "electronic_permittivity": 4.74, "refractive_index_at_589_nm": 2.3, "refractive_index_at_589_nm_by_polarisation": {"along a": 2.15, "along b": 2.38, "along c": 2.37}, "birefringence_at_long_wavelengths": 0.179, "birefringence_at_589_nm": 0.232, "abbe_number": 12, "onset_of_direct_absorption_at_1_per_μm_eV": 3.1, "onset_above_band_gap_eV": 0.23, "onset_of_direct_absorption_at_10_per_μm_eV": 3.41, "direct_absorption_at_589_nm_per_μm": 0, "efficiency_of_an_ideal_solar_cell_0.5_μm_thick_by_direct_absorption_percent": 3.4}, "ground_state": {"method": "r²SCAN+rVV10", "program": "dft", "energy_above_hull_meV_per_atom": 55, "magnetic_order": "none"}, "notes_on_the_results": {"notes": ["Every transition is moved up by 0.94 eV, which makes the least direct gap 2.89 eV, as in HSE06. That is also its band gap, to within 0.02 eV.", "The transition across r²SCAN+rVV10's least direct gap, at the zone-boundary point k = (0, 0, 1), is forbidden or nearly so: its Kane energy 2|p|²/m is under 0.01 eV. The first transition at that point whose mean Kane energy is 1 eV or more lies 1.37 eV higher.", "Some polarisation reaches 1 per μm at 3.08 eV, and at 3.29 eV all of them do, a spread of 0.21 eV. By axis, it is first reached at 3.29 eV along a, 3.08 eV along b and 3.26 eV along c.", "Up to 10 eV, the mean ε₂, smoothed by 0.1 eV, has peaks of 5.0 at 4.2 eV, 5.7 at 6.2 eV, 5.1 at 7.2 eV and 4.9 at 9.5 eV.", "Sunlight (AM1.5G) offers 2.6 mA/cm² above the band gap of 2.87 eV, of which a film 500 nm thick on a mirror, with no reflection at its front, absorbs 1.4. With only the radiative loss of a perfect absorber with that gap, a film's efficiency would be 3.4%.", "Spin–orbit coupling, which is left out, narrows the least direct gap by 0.20 eV, and may move the onsets by as much. The Abbe number would be lower, with the edge so near to blue light."]}, "run_times": {"this_property": ["HSE06 single point with band energies (14 atoms, 3×3×3 k-mesh, bands at 5 k-points): 79 s on 16 vCPUs (AMD EPYC).", "r²SCAN+rVV10 single point with independent-particle optics (14 atoms, 48 k-points, 159 bands, k·p interpolation between the k-points): 2.0 min on 4 vCPUs (Intel Xeon).", "r²SCAN+rVV10 single point with independent-particle optics (14 atoms, 48 k-points, 1 k-point for the optics, 60 empty bands): 38 s on 4 vCPUs (AMD EPYC).", "Together these used 32 vCPU-minutes."]}}